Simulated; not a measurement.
{"formula": "TeO2", "space_group": "P4_12_12", "property": "the electronic and static permittivities, Born charges and optical vibrations at Γ", "method": {"name": "the dielectric response, starting from the crystal as relaxed in PBE0", "program": "our DFT code", "run_in": "PBE0", "by_quantity": ["birefringence: PBE0, of the electrons alone, at long wavelengths; in size", "refractive index: PBE0, of the electrons alone, at long wavelengths"], "in_general": "Perturbation theory gives the electronic permittivity and, except in most magnets, the Born charges. Where it can't take the ground state's functional, another stands in. Harmonic vibrations give the ions' part. Against measurements, r²SCAN's electronic permittivity was typically 5% off (HSE06's 2%), at worst 31% high or 66% low, and the top frequency 3%. Across 120 crystals, r²SCAN's static permittivity was typically 4% off below 20, and 21% above. Our DFT code gives the electrons' response and force constants. A repeat uses VASP. Our own scripts take slopes where runs give only forces or Berry phases, impose symmetry and sum rules, find the modes, and apply Gonze and Lee's formulas.", "caveats": ["Our DFT code calculated the response to a field and the vibrations at Γ by perturbation theory in PBE0, for the relaxed crystal. The force constants come from a coarser k-mesh than usual, and are corrected by the change that r²SCAN shows between the two. The field's k-mesh was a little too coarse. So the response is corrected by two thirds of the change that r²SCAN shows from that mesh to a converged one, since HSE06's electronic permittivity changed by about that share in our tests."]}, "values": {"electronic_permittivity": 4.54, "static_permittivity": 19.6, "refractive_index": 2.13, "birefringence": 0.119, "lowest_optical_vibration_at_Γ_in_cm⁻¹": 57, "highest_vibration_at_Γ_without_the_longitudinal_shift_in_cm⁻¹": 815, "highest_vibration_at_Γ_with_the_longitudinal_shift_in_cm⁻¹": 835}, "structure": {"cell": {"a": 4.878, "c": 7.712}, "sites": [["Te", "4a", 0.0352, 0.0352, 0], ["O", "8b", 0.1432, 0.263, 0.1827]], "relaxed_in": "PBE0", "starting_structure": "a measured one from the Crystallography Open Database"}, "notes_on_the_results": {"notes": ["Our DFT code calculated the response to a field and the vibrations at Γ by perturbation theory in PBE0, for the relaxed crystal. The force constants come from a coarser k-mesh than usual, and are corrected by the change that r²SCAN shows between the two. The field's k-mesh was a little too coarse. So the response is corrected by two thirds of the change that r²SCAN shows from that mesh to a converged one, since HSE06's electronic permittivity changed by about that share in our tests. Uncorrected, its mean is 4.51.", "Electronic permittivity ε∞, with the ions held: 4.36 in the plane of a and b and 4.88 along c, with a mean of 4.54. Well below the gap and above the vibrations, the mean gives a refractive index of 2.130, and the birefringence is 0.119, with the higher index for a field along c.", "Born charges in e, as means over directions: Te +4.77 (principal values +3.01, +4.58 and +6.72), O −2.38 (principal values −4.45, −1.61 and −1.10).", "Static permittivity, with the ions free and the cell held: 17.9 in the plane of a and b and 22.8 along c, with a mean of 19.6. Of the 15.0 that the ions add to the mean, 3.84 comes from the vibration at 176 cm⁻¹ (kinetic energy 58% Te and 42% O), 3.68 from that at 79 cm⁻¹ (79% Te and 21% O) and 2.00 from that at 300 cm⁻¹ (89% O and 11% Te). The polar vibrations' mean frequency, weighted by what each adds and taken over inverse squares, is 135 cm⁻¹.", "Optical vibrations at Γ, without the longitudinal shift, run from 57 to 815 cm⁻¹, and number 33. The lowest one's kinetic energy is 57% Te and 43% O, and the highest one's 95% O. With the field that a long polar wave brings, the highest frequency in any direction is 835 cm⁻¹."]}, "run_times": {"this_calculation": ["Our DFT code, PBE0 DFPT Γ-point phonons with their ground state (12 atoms, 32 k-points): 6.7 min on 16 vCPUs (Intel Xeon).", "Our DFT code, r²SCAN DFPT Γ-point phonons with their ground state (12 atoms, 32 k-points): 98 s on 4 vCPUs (AMD EPYC).", "Our DFT code, r²SCAN DFPT Γ-point phonons with their ground state (12 atoms, 75 k-points): 59 s on 16 vCPUs (AMD EPYC).", "Our DFT code, PBE0 single point (12 atoms, 18 k-points): 11 s on 16 vCPUs (AMD EPYC).", "Our DFT code, PBE0 DFPT permittivity and Born charges with their ground state (12 atoms, 18 k-points): 77 s on 16 vCPUs (AMD EPYC).", "Our DFT code, r²SCAN DFPT permittivity and Born charges with their ground state (12 atoms, 18 k-points): 23 s on 4 vCPUs (AMD EPYC).", "Our DFT code, r²SCAN DFPT permittivity and Born charges with their ground state (12 atoms, 75 k-points, 144-point k-mesh for the field's response in a reduced basis): 55 s on 16 vCPUs (AMD EPYC).", "Together these used 2.8 vCPU-hours."]}}